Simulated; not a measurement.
{"formula": "Nb3B3C", "space_group": "Cmcm", "property": "dilute substitutional solute", "of": {"solute": "Sb"}, "method": {"name": "r²SCAN supercell, relaxed in a fixed cell and corrected for its strain", "program": "dft", "known_error": "In pure non-magnetic metals, plain r²SCAN missed 22 measured heats of solution by 0.13 eV on average and up to 0.5, 32 changes of volume by 0.6 Å³ and up to 3.8, with transition metals' the worst, and 18 bindings with a vacancy by 0.07 eV and up to 0.2, and all three heats at saturation were 0.3 to 0.7 eV too high; no compound was checked."}, "notes": ["One atom of Sb took the place of one of Nb or B or C in a supercell of 126 atoms that repeats every 9.4 Å, and the atoms were relaxed in the fixed cell. Each of seven unlike sites was calculated.", "An element's sites are numbered in the order in which the structure lists them."], "structure": {"cell": {"a": 3.265, "b": 28.697, "c": 3.131}, "sites": [["Nb", "4c", 0, 0.0468, 0.25], ["Nb", "4c", 0, 0.7126, 0.25], ["Nb", "4c", 0, 0.862, 0.25], ["B", "4c", 0, 0.421, 0.25], ["B", "4c", 0, 0.4845, 0.25], ["B", "4c", 0, 0.6124, 0.25], ["C", "4c", 0, 0.7877, 0.25]], "relaxed_in": "r²SCAN", "starting_structure": "a measured one from the Crystallography Open Database"}, "values": {"replaces": "Nb", "site": ["Nb", "4c", 0, 0.7126, 0.25], "heat_of_solution_from_its_element_eV": 5.08, "chemical_potential_of_the_replaced_atom_for_that_heat_from_its_element_eV": -1.38, "heat_of_solution_at_saturation_eV": 5.08, "change_of_volume_Å3_per_solute_atom": 4.5}, "ground_state": {"method": "r²SCAN", "program": "dft", "energy_above_hull_meV_per_atom": 2, "magnetic_order": "none"}, "notes_on_the_results": {"notes": ["Its heat of solution on Nb2 is 5.08 eV, counted from rhombohedral Sb (space group R-3m). That is for the growth of the host that favours the solute most, with a chemical potential, counted from the element at 0 K, of −1.38 eV for Nb, in equilibrium with elemental C, solid Nb₂B₃ from the Materials Project and solid Nb₇B₆C₃ from the Materials Project. The heat would be 5.70 eV on Nb3, 6.18 eV on B3, 6.94 eV on C, 7.01 eV on Nb1, 8.13 eV on B1 and 9.04 eV on B2, in the growth that favours each. So those differences needn't be site preferences. The Sb prefers the site of Nb2 to that of B3 by 1.22 eV where the host is grown poorest in Nb, and the site of Nb2 to that of B3 by 0.93 eV where it is poorest in B or C. None of the compounds of Sb that were calculated would form first in that growth, so the heat at saturation is the same. The higher the heat at saturation, the less dissolves.", "With the Sb on Nb2, relaxing moves the nearest atoms: 5 C by 0.02 Å outwards on average. The Sb ends 0.18 Å off the site, and as nearest neighbours has 5 C at 2.30 Å. By the cell's stress and the host's bulk modulus, each atom of Sb would swell the crystal by 4.5 Å³, or 43% of a mean atom's volume. This state has no moments, and no run started with one on the solute.", "On Nb3 the Sb would change the volume by +7.0 Å³, and has 1 C at 2.16 Å and 6 B at 2.58 to 2.63 Å. On B3 it would change the volume by +17.6 Å³, and has 2 B at 2.21 Å and 4 Nb at 2.53 Å. On C it would change the volume by +20.5 Å³, and has 6 Nb at 2.46 to 2.55 Å. On Nb1 it would change the volume by +8.2 Å³, and has 12 B at 2.44 to 2.61 Å and 2 Nb at 2.91 Å.", "No site between the atoms was calculated. Each cell was relaxed again after the Sb had been pushed 0.3 Å off its place, so that no symmetry could hold it. That gained no more than 0.02 eV. A lower form may still have been missed. Zero-point motion and the entropy of vibrations are left out."]}, "run_times": {"this_property": ["Choice of a supercell, 2 runs: 1 to 2 s each on 16 vCPUs (Intel Xeon).", "r²SCAN single point, 17 runs: from 36 s (14 atoms, 1,080 k-points) to 4.1 min (126 atoms, 120 k-points) on 16 vCPUs (AMD EPYC), summing to 37 min.", "r²SCAN relaxation in a fixed cell, 21 runs (126 atoms, 15 k-points): from 46 s (5 steps) to 2.5 min (8 steps) on 16 vCPUs (AMD EPYC), summing to 33 min.", "Together these used 19 vCPU-hours.", "Its runs, timed or not, include those on the perfect crystal, but not any shared ones behind its elements' energies and its competing phases."]}}